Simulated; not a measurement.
{"formula": "Co2Rh2IrPt2", "space_group": "C2/m", "property": "orbital make-up of the electronic states", "method": {"name": "r²SCAN, with Löwdin's projections of the states", "program": "our DFT code", "known_error": "In our tests on 61 crystals, our DFT code and VASP agreed within 0.05 eV on a centre and 1 point on a share nine times in ten, but another choice of orbitals often changes a share by 10 to 60% of itself, and typically moves a centre by 0.1 eV, or by 0.3 for an early metal's d and 0.7 for a metal's p."}, "notes": ["Our DFT code projects the states on free atoms' orbitals, made orthogonal by Löwdin's method, and our own script averages over energy, so counts and shares are approximate.", "A shell's centre is the mean energy of the middle 80% of its filled states, over all its element's atoms, and its marks are the means around their 10% and 90% points. Its count includes its share of the bonds, so a formally empty shell has one too.", "Energies are from the Fermi level, and states are counted down to −12 eV. A shell may have gaps between its marks, so its centre is a mean and needn't be a level. Weight in a distant band can pull a mark far out, and the centre too.", "Densities of states are of both spins, and are converged to about 5%, except beside narrow peaks and in dips. Those at the Fermi level are averaged over about 0.1 eV, so beside a steep edge they take in its tail.", "The rest of the states lies in shells that aren't named, such as most elements' outer s, or in no orbital, as between the atoms. Most metals' empty p shells aren't projected on, so their neighbours' counts and shares take in part of that weight.", "These states are calculated without spin–orbit coupling, which would split Ir 5d and Pt 5d.", "The remaining notes are on the crystal's structure and ground state.", "r²SCAN puts the magnetic metals Cr, Fe and Co too low in energy beside many of their compounds, so one that has been made can seem unstable, most of all where that element is among its competing phases.", "r²SCAN can give a metal moments that are too large, or that the real one lacks, and can choose the wrong order."], "values": {"filled_shells": {"Co 3d": {"electrons_per_atom": 7.6, "centre_eV": -2.84, "lower_mark_eV": -5.1, "upper_mark_eV": -0.6}, "Rh 4d": {"electrons_per_atom": 8.3, "centre_eV": -2.92, "lower_mark_eV": -5.8, "upper_mark_eV": -0.6}, "Ir 5d": {"electrons_per_atom": 7.9, "centre_eV": -3.44, "lower_mark_eV": -5.9, "upper_mark_eV": -0.7}, "Pt 5d": {"electrons_per_atom": 8.9, "centre_eV": -3.86, "lower_mark_eV": -6.2, "upper_mark_eV": -1.1}}, "states_at_the_fermi_level_per_eV_per_atom": 1.08, "mean_states_per_eV_per_atom_in_ranges_from_the_fermi_level": {"−1.5 to 0 eV": 1.27, "−0.3 to 0 eV": 1.1, "0 to 0.3 eV": 1.0, "0 to 1.5 eV": 0.95}, "shares_at_the_fermi_level_percent": {"Rh 4d": 30, "Co 3d": 25, "Pt 5d": 23, "Ir 5d": 16, "the rest": 6}, "states_at_the_fermi_level_per_eV_per_atom_of_its_element": {"Co 3d": 0.94, "Rh 4d": 1.12, "Ir 5d": 1.24, "Pt 5d": 0.87}}, "structure": {"cell": {"a": 8.463, "b": 3.804, "c": 5.99, "beta": 97.45}, "sites": [["Co", "4i", 0.2825, 0, 0.8732], ["Rh", "4i", 0.4295, 0, 0.2737], ["Ir", "2a", 0, 0, 0], ["Pt", "4i", 0.1458, 0, 0.4202]], "relaxed_in": "r²SCAN", "starting_structure": "a calculated one from the Alexandria database"}, "ground_state": {"method": "r²SCAN", "program": "our DFT code", "energy_above_hull_meV_per_atom": 79, "magnetic_order": "ferromagnetic"}, "notes_on_the_results": {"notes": ["Within 1.5 eV of the Fermi level the density of states, per eV and atom and averaged over about 0.1 eV, is highest (1.45) at −1.15 eV. Within 1.5 eV of the Fermi level it is lowest (0.48) at the upper end of that range."]}, "run_times": {"this_property": ["Our DFT code, r²SCAN single point with density of states (7 atoms, 600 k-points, 3,971-point k-mesh for the density of states, spin-polarised): 2.7 min on 16 vCPUs (Intel Xeon)."]}}